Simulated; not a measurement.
{"material": "amorphous SiO₂/largely crystalline HfO₂ with an oxide layer of 50% Dy and 50% Ra, at 3.6×10¹⁴ cations/cm²", "family": "thinner and thicker dipole layers between amorphous silica and largely crystalline hafnia", "design": {"dopant": "Ra", "codopant": "Dy", "share": 50, "cations": 4}, "added_cations_1e14_per_cm2": {"Dy": 1.81, "Ra": 1.81}, "method": "Learned potentials made this structure. NEP89 quenched the two films, and PET-MAD relaxed them, and then, with every mass set to 25 u, melted the middle of the stack at 5000 K, held it at 3200 K for 4.5 ps, cooled it to 1400 K in 9 ps and then to 100 K, and relaxed it. r²SCAN in our DFT code at 500 eV (PAW, Γ point, dipole correction) then relaxed it for up to 12 steps, towards 0.12 eV/Å. Atoms tagged 0 stayed where the potentials put them, and those tagged 2 moved as one body. The undoped stacks' and crystalline oxides' values were calculated beforehand in our DFT code, with the same PAW files. A threshold shift is the vacuum step of a blank, which is the same stack with a layer of HfO₂, less this stack's. The learned potential is poor for open 4f shells, so it melted Y in place of Dy, and only the DFT relaxation tells the two apart. There Dy is trivalent, with its 4f electrons held in the core, so their levels are left out of the gap. The blank's layer has as many cations as this one. What HSE06 adds to the blank is taken from a blank with eight. No cell was tested for whether bonds still join the silica to the hafnia.", "check_against_measurements": "At this dose the method failed its check. With La, Al and Y, mean shifts from the blank were 0.165 V off, where predicting no shift gives 0.166, though the three came out in the measured order. From the stack with no layer, which wasn't the check's zero, they were 0.05 V off. The measured values were interpolated or scaled from other doses, and the other elements and quantities are unchecked at this one. Measured with Dy alone, in other stacks: about −0.25 V from a 1 nm cap, of which an unknown share reached the interface (Van Elshocht et al., Journal of Vacuum Science and Technology B 27, 209, 2009). No measured shift was compared for Ra.", "limits": "There is no silicon channel, gate metal or fixed charge, and the layer was put at the interface by hand. The potentials have no explicit long-range electrostatics. PET-MAD's energies favour large dipoles more than r²SCAN's do, so it probably exaggerates differences between layers. The slab's free faces can set its gap. The melt's height is fixed by an assumed volume for each oxide, which the added thickness mostly repeats.", "note": "This is one small glass. Its step scatters from glass to glass by 0.6 to 1.2 V, depending on the layer, so only the mean of many is a prediction. A state's shares are as our DFT code divides it among the atoms, and another division would give other shares.", "caution": "Some of these results are doubtful; see the notes after them.", "zero_of_the_shifts": "The blank only adds HfO₂ to HfO₂, which should shift nothing, yet its vacuum step lies 0.21 ± 0.05 V from that of the stack with no layer, for an unknown cause. So the zero of these shifts is unsure by about that much, and those from the blank were mostly more negative than the measured ones.", "threshold_shift_of_all_cells_V": {"mean": -0.518, "standard_error": 0.079, "cells": 128, "mean_from_the_stack_with_no_layer": -0.305}, "r2SCAN": {"vacuum_step_hafnia_less_silica_eV": -1.83, "slab_gap_eV": 4.018, "highest_filled_state_shares": {"O": 0.95, "Si": 0.0, "Hf": 0.04, "Ra": 0.0, "Dy": 0.0}, "lowest_empty_state_shares": {"O": 0.4, "Si": 0.0, "Hf": 0.6, "Ra": 0.0, "Dy": 0.0}, "threshold_shift_V": 0.012, "largest_force_left_eV_per_angstrom": 0.074, "dopants": {"Dy": {"effective_coordination_number": 4.85, "oxygen_bond_angstrom": 2.221, "share_of_its_oxygens_on_Si": 0.9, "share_of_its_oxygens_on_Hf": 0.3}, "Ra": {"effective_coordination_number": 5.18, "oxygen_bond_angstrom": 2.818, "share_of_its_oxygens_on_Si": 0.42, "share_of_its_oxygens_on_Hf": 0.58}}, "Si_O_Si_bridges": 42, "oxygens_on_one_Si": 12, "O_O_bonds": 0}, "structure_from_the_learned_potentials": {"cell_angstrom": [10.5, 10.5, 28.0], "elements": "O O O Si O O Si Si O O O O O O Si O O Si Si O O O Si O O Si Si Si Si O O O Si Si O O O O O O O O O Si O Si O O O O O O Si Si Si O Si O Si O Si O O Si O Si Si O O O O O O O Hf Hf O O O Hf O O O Hf O Hf Hf O O O O Hf O Hf O O Hf O Hf O Hf O O Hf O Hf O O O O O O Hf O O O O Hf Hf Hf O O O O O Hf O Hf O O O Hf Hf Hf O O Hf O Hf O O O O O Ra O Ra Dy O O Dy O O", "tags": "010101000100110001111001111100000010100001110011001100111000000011110011212111122111122221111111211112222122122221112211222111121211211221221121111111111", "positions_angstrom": [[1.491, 1.993, 8.722], [2.27, 4.151, 10.232], [9.067, 2.102, 5.216], [5.987, 9.46, 10.794], [9.126, 8.83, 7.374], [0.388, 4.094, 12.091], [10.117, 4.784, 8.098], [3.852, 3.66, 6.385], [1.049, 8.034, 7.441], [4.804, 0.032, 11.22], [8.272, 7.332, 5.374], [5.706, 0.946, 7.943], [7.618, 2.047, 9.669], [0.232, 10.223, 8.713], [5.2, 6.271, 7.0], [8.322, 10.027, 5.179], [3.523, 3.583, 7.945], [0.788, 0.87, 9.646], [1.853, 4.726, 11.707], [2.928, 4.617, 12.865], [6.734, 8.826, 12.046], [2.605, 4.09, 5.473], [10.39, 8.672, 8.376], [1.981, 0.293, 10.641], [8.917, 6.049, 11.742], [8.55, 1.967, 10.982], [8.485, 0.417, 13.504], [9.584, 4.688, 11.276], [1.323, 4.971, 5.847], [8.034, 4.657, 5.57], [4.728, 7.453, 5.994], [4.507, 6.543, 8.447], [7.152, 0.854, 8.694], [3.943, 8.838, 6.29], [2.619, 7.88, 9.997], [4.949, 4.838, 6.295], [10.0, 4.719, 9.682], [9.481, 3.463, 7.394], [6.614, 1.457, 5.497], [8.233, 0.871, 7.475], [0.058, 4.29, 5.108], [7.05, 10.081, 9.694], [3.006, 1.306, 12.656], [3.938, 7.907, 9.101], [1.112, 4.947, 7.476], [1.286, 8.006, 5.828], [10.084, 1.371, 10.669], [3.776, 2.103, 10.106], [4.82, 10.1, 5.863], [6.773, 6.34, 7.261], [8.541, 3.467, 11.518], [10.476, 7.914, 9.82], [9.26, 3.594, 5.777], [5.319, 1.043, 6.353], [2.74, 3.001, 9.216], [5.18, 8.33, 10.001], [3.461, 0.92, 11.158], [9.29, 6.03, 7.458], [9.034, 8.709, 5.749], [0.013, 8.662, 5.1], [8.076, 6.075, 6.377], [2.578, 8.879, 5.44], [1.52, 6.485, 5.351], [8.101, 0.973, 5.852], [9.27, 9.529, 13.351], [1.268, 7.724, 10.86], [8.336, 5.542, 15.117], [7.082, 6.604, 14.856], [3.565, 8.89, 7.869], [4.25, 2.17, 5.957], [1.167, 8.652, 12.165], [7.864, 1.03, 12.13], [6.923, 5.374, 22.194], [9.554, 6.398, 14.559], [4.211, 5.611, 22.294], [4.364, 9.113, 18.531], [0.308, 1.603, 16.702], [2.992, 2.29, 16.529], [8.099, 4.007, 14.618], [4.327, 1.708, 22.333], [8.235, 0.259, 22.336], [8.267, 5.234, 16.766], [7.654, 4.11, 19.107], [9.578, 8.768, 18.45], [1.721, 10.161, 14.926], [6.992, 7.301, 21.507], [1.429, 3.567, 20.724], [5.289, 7.324, 22.726], [0.009, 3.491, 22.313], [8.413, 10.402, 17.741], [2.595, 6.475, 19.437], [9.533, 2.72, 15.297], [0.268, 10.385, 18.877], [1.519, 10.298, 16.87], [8.269, 1.386, 19.964], [0.524, 3.941, 15.321], [9.585, 9.081, 22.129], [3.286, 9.293, 20.214], [3.887, 5.448, 18.477], [6.002, 9.057, 16.591], [9.613, 1.595, 18.412], [8.051, 8.059, 22.9], [8.338, 6.184, 20.362], [9.201, 5.11, 21.887], [5.718, 1.957, 20.9], [4.062, 1.983, 18.181], [2.741, 2.117, 21.251], [4.921, 5.398, 20.479], [0.316, 1.932, 20.161], [2.357, 5.023, 21.73], [3.006, 10.5, 22.493], [8.51, 9.014, 20.418], [6.413, 3.879, 20.745], [5.024, 7.219, 18.269], [2.678, 0.698, 18.751], [2.621, 3.579, 18.92], [10.284, 6.77, 22.373], [4.2, 8.938, 21.963], [6.496, 7.119, 16.816], [6.829, 0.385, 16.682], [4.658, 3.658, 22.808], [5.519, 0.018, 22.453], [8.046, 3.298, 21.792], [5.504, 0.349, 18.568], [0.03, 7.092, 18.966], [9.259, 5.569, 18.665], [5.22, 3.575, 18.787], [9.412, 1.803, 21.67], [5.558, 5.248, 16.796], [0.233, 0.353, 22.28], [7.476, 0.574, 14.767], [6.729, 3.732, 17.35], [6.855, 0.118, 20.827], [1.54, 3.623, 17.02], [8.079, 7.406, 17.95], [2.904, 7.351, 22.189], [1.714, 0.221, 20.76], [2.645, 5.263, 16.83], [1.321, 6.828, 20.982], [5.826, 8.772, 20.56], [10.29, 3.749, 18.127], [0.037, 5.038, 20.333], [0.863, 8.797, 21.096], [3.071, 9.049, 17.111], [1.483, 7.12, 14.959], [5.644, 2.098, 16.654], [4.333, 2.986, 14.116], [1.042, 0.116, 12.992], [9.782, 1.444, 13.814], [1.366, 6.256, 11.481], [8.231, 7.616, 12.95], [8.232, 2.307, 16.912], [0.192, 8.822, 16.773]]}, "structure_after_r2SCAN": {"cell_angstrom": [10.5, 10.5, 28.0], "elements": "O O O Si O O Si Si O O O O O O Si O O Si Si O O O Si O O Si Si Si Si O O O Si Si O O O O O O O O O Si O Si O O O O O O Si Si Si O Si O Si O Si O O Si O Si Si O O O O O O O Hf Hf O O O Hf O O O Hf O Hf Hf O O O O Hf O Hf O O Hf O Hf O Hf O O Hf O Hf O O O O O O Hf O O O O Hf Hf Hf O O O O O Hf O Hf O O O Hf Hf Hf O O Hf O Hf O O O O O Ra O Ra Dy O O Dy O O", "tags": "010101000100110001111001111100000010100001110011001100111000000011110011212111122111122221111111211112222122122221112211222111121211211221221121111111111", "positions_angstrom": [[1.491, 1.993, 8.722], [2.31, 4.128, 10.254], [9.067, 2.102, 5.216], [6.006, 9.462, 10.79], [9.126, 8.83, 7.374], [0.401, 4.087, 12.067], [10.117, 4.784, 8.098], [3.852, 3.66, 6.385], [1.049, 8.034, 7.441], [4.812, 0.023, 11.198], [8.272, 7.332, 5.374], [5.706, 0.946, 7.943], [7.598, 2.083, 9.629], [0.227, 10.222, 8.709], [5.2, 6.271, 7.0], [8.322, 10.027, 5.179], [3.523, 3.583, 7.945], [0.787, 0.873, 9.632], [1.867, 4.736, 11.71], [2.934, 4.702, 12.878], [6.769, 8.845, 12.035], [2.605, 4.09, 5.473], [10.39, 8.672, 8.376], [1.986, 0.295, 10.618], [8.952, 6.08, 11.692], [8.556, 2.021, 10.921], [8.565, 0.549, 13.427], [9.606, 4.709, 11.258], [1.323, 4.971, 5.847], [8.034, 4.657, 5.57], [4.728, 7.453, 5.994], [4.507, 6.543, 8.447], [7.152, 0.854, 8.694], [3.943, 8.838, 6.29], [2.64, 7.887, 10.006], [4.949, 4.838, 6.295], [10.036, 4.712, 9.674], [9.481, 3.463, 7.394], [6.614, 1.457, 5.497], [8.233, 0.871, 7.475], [0.058, 4.29, 5.108], [7.072, 10.088, 9.694], [3.037, 1.384, 12.583], [3.95, 7.91, 9.1], [1.112, 4.947, 7.476], [1.286, 8.006, 5.828], [10.081, 1.412, 10.621], [3.808, 2.068, 10.03], [4.82, 10.1, 5.863], [6.773, 6.34, 7.261], [8.531, 3.514, 11.474], [10.479, 7.913, 9.814], [9.26, 3.594, 5.777], [5.319, 1.043, 6.353], [2.747, 2.992, 9.208], [5.204, 8.331, 9.985], [3.482, 0.924, 11.115], [9.29, 6.03, 7.458], [9.034, 8.709, 5.749], [0.013, 8.662, 5.1], [8.076, 6.075, 6.377], [2.578, 8.879, 5.44], [1.52, 6.485, 5.351], [8.101, 0.973, 5.852], [9.366, 9.679, 13.244], [1.275, 7.728, 10.843], [8.562, 5.714, 14.983], [7.302, 6.786, 14.729], [3.565, 8.89, 7.869], [4.25, 2.17, 5.957], [1.161, 8.658, 12.142], [7.871, 1.096, 12.067], [7.157, 5.555, 22.033], [9.768, 6.575, 14.425], [4.445, 5.792, 22.133], [4.608, 9.272, 18.374], [0.524, 1.757, 16.533], [3.199, 2.462, 16.359], [8.299, 4.182, 14.491], [4.562, 1.889, 22.172], [8.469, 0.44, 22.175], [8.5, 5.404, 16.622], [7.878, 4.302, 18.949], [9.816, 8.929, 18.282], [1.896, 10.273, 14.768], [7.226, 7.482, 21.346], [1.663, 3.748, 20.564], [5.523, 7.505, 22.566], [0.243, 3.672, 22.152], [8.639, 10.573, 17.599], [2.84, 6.675, 19.28], [9.736, 2.896, 15.166], [0.493, 10.552, 18.727], [1.716, 10.425, 16.691], [8.501, 1.568, 19.811], [0.695, 4.146, 15.199], [9.819, 9.262, 21.968], [3.522, 9.49, 20.057], [4.108, 5.628, 18.308], [6.214, 9.222, 16.499], [9.852, 1.755, 18.252], [8.285, 8.24, 22.739], [8.572, 6.365, 20.202], [9.435, 5.292, 21.727], [5.952, 2.138, 20.739], [4.262, 2.169, 18.015], [2.976, 2.298, 21.091], [5.155, 5.579, 20.318], [0.545, 2.118, 20.001], [2.591, 5.204, 21.57], [3.24, 10.681, 22.332], [8.744, 9.195, 20.258], [6.647, 4.06, 20.585], [5.258, 7.38, 18.129], [2.883, 0.909, 18.619], [2.843, 3.77, 18.76], [10.518, 6.952, 22.212], [4.434, 9.118, 21.802], [6.723, 7.296, 16.681], [7.022, 0.555, 16.601], [4.892, 3.839, 22.647], [5.753, 0.199, 22.293], [8.28, 3.479, 21.631], [5.722, 0.535, 18.432], [0.255, 7.263, 18.852], [9.491, 5.742, 18.515], [5.448, 3.743, 18.637], [9.646, 1.984, 21.509], [5.78, 5.428, 16.641], [0.467, 0.534, 22.12], [7.553, 0.67, 14.67], [6.94, 3.908, 17.192], [7.089, 0.299, 20.667], [1.768, 3.809, 16.848], [8.311, 7.573, 17.802], [3.138, 7.532, 22.028], [1.948, 0.402, 20.599], [2.872, 5.44, 16.681], [1.555, 7.009, 20.821], [6.06, 8.953, 20.399], [10.52, 3.916, 17.962], [0.261, 5.201, 20.17], [1.097, 8.978, 20.935], [3.323, 9.268, 16.967], [1.801, 7.141, 14.634], [5.85, 2.278, 16.497], [4.553, 3.046, 13.94], [1.082, 0.178, 12.91], [9.861, 1.577, 13.698], [1.365, 6.255, 11.448], [8.411, 7.741, 12.855], [8.442, 2.471, 16.771], [0.402, 8.958, 16.624]]}, "notes_on_the_results": {"known_limit": "Where our DFT code holds a lanthanide's 4f shell in the core, it uses pslibrary's PAW files with an added f projector. That projector was set by agreement with VASP, so a repeat in VASP isn't wholly independent. "}, "run_times": ["melt and quench of 2 cells with the learned potential PET-MAD, 64 runs (153 atoms): 2,595 to 5,361 s each on 4 vCPUs (AMD EPYC, Intel Xeon).", "r²SCAN relaxation in our DFT code, 128 runs (153 atoms): 208 to 2,687 s each on 16 vCPUs (AMD EPYC, Intel Xeon).", "HSE06 single point in our DFT code, 4 runs (153 atoms): 413 to 945 s each on 16 vCPUs (AMD EPYC, Intel Xeon)."]}